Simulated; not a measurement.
{"formula": "YRh4Ge6", "space_group": "I-42m", "property": "electron–phonon coupling and superconductivity", "method": {"name": "Harmonic phonons and their coupling to the electrons by linear response in r²SCAN, without spin–orbit coupling, and then the isotropic Eliashberg equations, with an assumed μ* of 0.13, the conventional value (arXiv:cond-mat/9604124), which we take at the phonons' root mean square energy", "program": "dft", "known_error": "In our tests on 39 superconductors it gave 0.3 to 5.5 times the measured transition temperature, and typically 1.3 times, on 20 its λ was typically 1.5 times the value inferred from experiment, and a few metals that hardly superconduct, or don't, got transitions of up to 12 K."}, "notes": ["The mesh of phonons stands for a supercell 13 Å wide. The electrons' smearing of 0.4 eV, with which the phonons were calculated, can hide a weak charge-density wave. For the sums over the Fermi surface, the phonons and their coupling were interpolated onto a much denser mesh.", "Our own script gets the gap at 0 K, which is Δ and not 2Δ, from the isotropic transition by Mitrović's fit, the coherence length from that gap, and the penetration depth from λ and the plasma energy, as means over directions for a crystal without defects."], "structure": {"cell": {"a": 6.549, "c": 8.954}, "sites": [["Y", "2a", 0, 0, 0], ["Rh", "8i", 0.1828, 0.1828, 0.412], ["Ge", "4c", 0, 0.5, 0], ["Ge", "8i", 0.1709, 0.1709, 0.6946]], "relaxed_in": "r²SCAN", "starting_structure": "a calculated one from the Alexandria database"}, "values": {"electron_phonon_coupling_lambda": 0.55, "lambda_by_the_element_that_moves": {"Y": 0.11, "Rh": 0.17, "Ge": 0.26}, "three_lowest_branches_share_of_lambda_percent": 39, "most_strongly_coupled_share_of_the_zone_that_gives_half_of_lambda_percent": 44, "superconducting_temperature_K": 1.2, "superconducting_temperature_at_other_mu_star_K": {"0.10": 2.0, "0.16": 0.71}, "superconducting_temperature_anisotropic_K": 1.7, "superconducting_temperature_by_mcmillans_formula_K": 1.5, "superconducting_temperature_by_allen_and_dynes_formula_K": 1.5, "superconducting_gap_meV": 0.19, "gap_spread_percent": 98, "london_penetration_depth_nm": 83, "coherence_length_nm": 310, "sommerfeld_coefficient_with_phonon_enhancement_mJ_per_K2_per_mol_of_formula_units": 12, "states_of_both_spins_at_fermi_level_per_eV_per_atom": 0.3, "plasma_energy_eV": 3.0, "root_mean_square_fermi_speed_1e6_m_per_s": 0.44, "coupling_weighted_logarithmic_mean_phonon_energy_meV": 12, "coupling_weighted_root_mean_square_phonon_energy_meV": 16, "lambda_times_mean_square_phonon_energy_meV2": 140, "phonon_energy_below_which_half_of_lambda_lies_meV": 13, "highest_phonon_energy_meV": 37}, "ground_state": {"method": "r²SCAN", "program": "dft", "energy_above_hull_meV_per_atom": 33, "magnetic_order": "none"}, "notes_on_the_results": {"notes": ["The anisotropic transition temperature is from equations that let the gap vary over the Fermi surface, and follow the density of states away from the Fermi level. At a quarter of that temperature, the middle 90% of the states at the Fermi level have gaps of 0.11 to 0.32 meV, a spread of 98% of their mean.", "With an eighth of the points on the mesh for the Fermi surface, λ comes out within 1%, and the transition within 0.1 K. The full mesh's density of states is within 3% of the converged one. The phonons' own mesh wasn't refined."]}, "run_times": {"this_property": ["r²SCAN single point, 2 runs (11 atoms): 11 s (75 k-points) and 47 s (8×8×8 k-mesh) on 4 vCPUs (Intel Xeon).", "r²SCAN relaxation (11 atoms, 192 k-points, 2 steps): 9 s on 16 vCPUs (Intel Xeon).", "r²SCAN DFPT electron–phonon coupling with its ground state, Boltzmann resistivity and Eliashberg equations (11 atoms, 6×6×6 k-mesh, 2×2×2 q-mesh, 14×14×14 fine k- and q-mesh): 17 min on 60 vCPUs (Intel Xeon).", "Together these used 17 vCPU-hours."]}}